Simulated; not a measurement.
{"formula": "Tl3BiSc2Se6", "space_group": "C2/m", "property": "spin–orbit splittings at the band edges", "method": {"name": "r²SCAN with spin–orbit coupling", "program": "dft", "known_error": "In our tests on 11 semiconductors with no atom heavier than tellurium, r²SCAN's split-off energies were typically 5% under the measured ones (in Carrier and Wei, arXiv:cond-mat/0403409), while its gaps are usually too narrow, and its spin splittings have had only one test against measurement (Sakano et al., arXiv:1205.3005)."}, "notes": ["The bands, and so the gap, were made self-consistent with spin–orbit coupling, with no atom moved.", "The crystal has an inversion, which with time reversal keeps every level twofold, so no band's spins are split.", "Coordinates of k are in the reciprocal axes of the conventional cell.", "The remaining notes are on the crystal's structure and ground state.", "Without spin–orbit coupling, the gap in r²SCAN+rVV10 of a compound of Pb, Bi or Po can be far wider than the real one, as it is in PbTe and Bi₂Te₃.", "With spin–orbit coupling a gap in r²SCAN+rVV10 is usually too narrow, so it needn't be nearer the real one than the gap without."], "caution": "Some of these results are doubtful; see the notes after them.", "values": {"r²SCAN_gap_without_the_coupling_eV": 0.67, "r²SCAN_gap_with_the_coupling_eV": 0.33, "valence_top_at": "zone-boundary point k = (0, 0, 0.5)", "conduction_bottom_at": "zone-boundary point k = (0.5, 0.5, −0.5)", "valence_spin_splitting_meV": 0, "valence_spin_splitting_coefficient_α_eV_Å": 0, "conduction_spin_splitting_meV": 0, "conduction_spin_splitting_coefficient_α_eV_Å": 0}, "structure": {"cell": {"a": 7.011, "b": 12.122, "c": 7.965, "beta": 106.99}, "sites": [["Tl", "2a", 0, 0, 0], ["Tl", "4g", 0, 0.3393, 0], ["Bi", "2d", 0, 0.5, 0.5], ["Sc", "4h", 0, 0.1673, 0.5], ["Se", "4i", 0.2125, 0, 0.6986], ["Se", "8j", 0.2443, 0.3233, 0.7031]], "relaxed_in": "r²SCAN+rVV10", "starting_structure": "a calculated one from the Alexandria database"}, "ground_state": {"method": "r²SCAN+rVV10", "program": "dft", "energy_above_hull_meV_per_atom": 5, "magnetic_order": "none"}, "notes_on_the_results": {"notes": ["In so narrow a gap the coupling may have inverted the bands, which this calculation doesn't check.", "Without the coupling, neither edge is a threefold level that lies clear of the other bands, so no split-off energy is given."]}, "run_times": {"this_property": ["r²SCAN single point, 2 runs (12 atoms): 12 s (30 k-points) and 28 s (135 k-points) on 4 vCPUs (Intel Xeon).", "r²SCAN single point with band energies, 2 runs (12 atoms, 84 k-points): 23 s (bands at 137 k-points) and 34 s (bands at 54 k-points) on 16 vCPUs (Intel Xeon).", "r²SCAN single point with band energies (12 atoms, 84 k-points, bands at 10 k-points): 22 s on 4 vCPUs (Intel Xeon).", "r²SCAN+SOC single point with band energies (12 atoms, 48 k-points, with a search for the band edges over many further k-points): 21 s on 16 vCPUs (Intel Xeon).", "Together these used 25 vCPU-minutes."]}}